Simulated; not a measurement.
{"title": "H₂O(g) → OH* + H*, at the two atoms of the upper terrace's last dimer (bare Si and bare Si) on Si(001)-2×1 with rebonded SB steps", "sort": "dissociative adsorption", "process": "epitaxy on Si from the vapour, or its doping, pretreatment or contamination", "equation": "H₂O(g) → OH* + H*", "surface": "Si(001)-2×1 with rebonded SB steps: a strip of the top layer, three dimers long, that repeats every eight surface spacings. The steps cross its dimer rows, and the lower terrace's first atoms are bonded to their edges. It is clean. The site is the two atoms of the upper terrace's last dimer (Si and Si), which are bare. In the equation, * marks a group on the surface.", "molecules": ["water"], "series": [{"series": "dissociative adsorption, as the reaction changes (crystal: Si; face: (001)-2×1 with rebonded SB steps; cover of the other sites: none; at the two atoms of the upper terrace's last dimer (bare Si and bare Si))", "what_changes": "the reaction", "here": "H₂O(g) → OH* + H*"}, {"series": "dissociative adsorption, as the site changes (reaction: H₂O(g) → OH* + H*; crystal: Si; face: (001)-2×1 with rebonded SB steps; cover of the other sites: none)", "what_changes": "the site", "here": "at the two atoms of the upper terrace's last dimer (bare Si and bare Si)"}, {"series": "dissociative adsorption, as the cover of the other sites changes (reaction: H₂O(g) → OH* + H*; crystal: Si; face: (001)-2×1 with rebonded SB steps; at the two atoms of the upper terrace's last dimer (bare Si and bare Si))", "what_changes": "the cover of the other sites", "here": "none"}], "method": {"slab": "The slab has 7 atomic layers, and was built at the bulk's r²SCAN+rVV10 lattice constants. Its lowest two layers are held, as is the underside's ending of H. The top's reconstruction and cover were chosen, and weren't tested against others. For this record DFT relaxed all but the 128 held atoms of the slab's 268 (Si₂₀₄H₆₄), in a periodic cell of 15.37 by 30.75 Å at 90° (4.73 nm²) that is 22.5 Å high.", "dft": "Plane-wave PAW DFT in our DFT code, with a cutoff of 540 eV (around which the plane waves fade out), the single k-point (0.25, 0.25), Gaussian smearing of 0.02 eV and a dipole correction. Each gas is one molecule in a box, at the same cutoff. Structures were converged on r²SCAN+rVV10's own forces, to 0.03 eV/Å unless a doubt says otherwise, by our optimiser, in which a learned potential only chooses the next point. Each energy is then a single point with a search for lower electronic states, magnetic ones included. The values in HSE06-D3(BJ), rev-vdW-DF2 and RPBE are such single points on r²SCAN+rVV10's structures, and not those methods' own minima or saddles. RPBE has no dispersion term, so can put a state that dispersion binds, as it does a large adsorbed molecule, far too high.", "search": "Paths were searched with the potential PET-MAD (PET-MAD-S 1.6, learned from r²SCAN without spin), with D3(BJ) added. From 2 choices of reacting atoms it relaxed 207 poses with the bonds half made, tried to climb from 19 of them to saddles, and drove the bonds from 20 other starts, and found 35 paths, repeats included. Some of those tries were on this slab with its other bare atoms of group IV capped by H, since the potential can let them catch the fragments. A saddle from there was only a first guess on the bare slab. 2 of the lowest paths were then tried in DFT. The record gives one that runs downhill from the gas if there is one, and otherwise the lowest, preferring those without side reactions. Each saddle has a negative curvature in DFT, and was followed down on both sides. A lower path, or another reaction altogether, may exist. Any barrier between the gas and the path's start wasn't searched for in DFT.", "zero_point_terms": "They are harmonic, from the vibrations of 10 atoms at and around the reacting bonds, with all the others held. Each is for r²SCAN+rVV10's own states, and needn't suit a method whose value is between others. ", "warnings": "The optimiser's points go through the program's interface for dynamics, which can warn of a trajectory's energy whenever the search jumps to an unrelated structure. A real change of electronic state at a given structure shows against its single point, and is then listed as a doubt."}, "known_errors": ["This sort of step missed our check against measurements. Against 3 measured activation energies of hydrides' and HCl's sticking on Si(001) and Ge(001), with zero-point terms added and the lowest of our mechanisms for each, r²SCAN+rVV10 was off by 0.33 eV on average (98% of their mean size), and too low in each. On the same structures the error was 0.26 eV (77%) in HSE06-D3(BJ), 0.21 eV (62%) in rev-vdW-DF2, 0.19 eV (57%) in RPBE. An apparent activation energy of sticking is only a rough measure of the saddle's energy from the gas.", "In 94 random steps of this kind, a second search with two to four times the tries found a path more than 0.1 eV lower, or one with no barrier, in 6, where barriers averaged 1.0 eV. Six slower ones hadn't ended, and neither search can find a mechanism that wasn't among its routes.", "On our structures, mostly of non-metals, VASP's single points repeated 133 of r²SCAN+rVV10's barriers to 0.008 eV on average (1% of their mean size), and 159 reaction energies to 0.012 eV (1%). A finer k-mesh moved such values by under 0.01 eV on average (under 1%), and by 0.17 eV at most.", "Energies are electronic ones, extrapolated to no smearing, with no zero-point, thermal or entropy terms and no spin–orbit coupling. They hold for this slab and coverage, and the slab's size wasn't varied for this case."], "doubts": ["Some of these results are doubtful; see the notes after them."], "reacting_bonds": {"site_and_mechanism": "OH goes to a surface Si atom and H to the other", "bonds_to_form": ["O269–Si4", "H270–Si3"], "bonds_to_break": ["O269–H270"]}, "outcome": "One saddle was found on the path.", "values": [{"quantity": "barrier", "definition": "The energy of the saddle less that of the adsorbed complex. The path itself starts 0.22 eV above the latter, and no barrier between those two was calculated.", "eV": {"r²SCAN+rVV10": 0.49, "HSE06-D3(BJ)": 0.53, "rev-vdW-DF2": 0.45, "RPBE": 0.45}, "agreement": "The slab's 3 methods with dispersion span 0.08 eV, or 16% of r²SCAN+rVV10's value.", "zero_point_term_to_add_eV": {"r²SCAN+rVV10": -0.14}}, {"quantity": "saddle's energy from the gas", "definition": "The energy of the saddle less that of the reactants apart. It's negative where the saddle lies below the gas's level.", "eV": {"r²SCAN+rVV10": -0.46, "HSE06-D3(BJ)": -0.39, "rev-vdW-DF2": -0.36, "RPBE": -0.02}, "agreement": "The slab's 3 methods with dispersion agree on the sign, and span 0.10 eV, or 22% of r²SCAN+rVV10's value.", "zero_point_term_to_add_eV": {"r²SCAN+rVV10": -0.05}}, {"quantity": "reverse barrier", "definition": "The energy of the saddle less that of the path's end.", "eV": {"r²SCAN+rVV10": 2.14, "HSE06-D3(BJ)": 2.08, "rev-vdW-DF2": 1.99, "RPBE": 2.04}, "agreement": "The slab's 3 methods with dispersion span 0.15 eV, or 7% of r²SCAN+rVV10's value.", "zero_point_term_to_add_eV": {"r²SCAN+rVV10": -0.07}}, {"quantity": "adsorption energy", "definition": "The energy of the adsorbed complex less that of the reactants apart. It's negative where the gas binds, before it reacts. Only places near the reacting sites were searched.", "eV": {"r²SCAN+rVV10": -0.95, "HSE06-D3(BJ)": -0.93, "rev-vdW-DF2": -0.81, "RPBE": -0.48}, "agreement": "The slab's 3 methods with dispersion agree on the sign, and span 0.14 eV, or 15% of r²SCAN+rVV10's value. RPBE, without dispersion, has the same sign as r²SCAN+rVV10.", "zero_point_term_to_add_eV": {"r²SCAN+rVV10": 0.09}}, {"quantity": "reaction energy", "definition": "The energy of the path's end less that of the reactants apart. It's negative where the step releases energy. The product is the minimum in which this path ends, and may not be the lowest.", "eV": {"r²SCAN+rVV10": -2.6, "HSE06-D3(BJ)": -2.48, "rev-vdW-DF2": -2.34, "RPBE": -2.06}, "agreement": "The slab's 3 methods with dispersion agree on the sign, and span 0.26 eV, or 10% of r²SCAN+rVV10's value. RPBE, without dispersion, has the same sign as r²SCAN+rVV10.", "zero_point_term_to_add_eV": {"r²SCAN+rVV10": 0.02}}], "rate_constants": {"about": "log₁₀ of rates in s⁻¹ over one saddle at one site, by harmonic transition-state theory. Each takes its method's energies, and r²SCAN+rVV10's quantum vibrations of the atoms that the zero-point terms cover, with those under 50 cm⁻¹ raised to that. The spread is that of the methods with dispersion. It isn't the whole error, since tunnelling, other paths, anharmonic motion and the other atoms' entropy are left out. None is given where a barrier is too low for the theory, or from a molecule that the method binds by under 3kT. They haven't been checked against measurements, and aren't rates of growth or etching.", "tables": [{"of": "From the gas over the saddle. It's for a free site and an ideal gas at 1 Torr, and holds while adsorbed molecules mostly desorb again. None is given where they would mostly fill the site.", "rates": [{"celsius": 600, "log10_per_second": {"r²SCAN+rVV10": null, "HSE06-D3(BJ)": 4.7, "rev-vdW-DF2": 4.5, "RPBE": 2.5}}, {"celsius": 800, "log10_per_second": {"r²SCAN+rVV10": 4.6, "HSE06-D3(BJ)": 4.3, "rev-vdW-DF2": 4.1, "RPBE": 2.5}, "spread_in_decades": 0.5}, {"celsius": 1000, "log10_per_second": {"r²SCAN+rVV10": 4.3, "HSE06-D3(BJ)": 4.0, "rev-vdW-DF2": 3.9, "RPBE": 2.6}, "spread_in_decades": 0.4}]}, {"of": "From the adsorbed complex over the saddle. The molecule can desorb instead, so this doesn't rank gases by how readily they react. ", "rates": [{"celsius": 400, "log10_per_second": {"r²SCAN+rVV10": 9.9, "HSE06-D3(BJ)": 9.6, "rev-vdW-DF2": 10.2, "RPBE": 10.2}, "spread_in_decades": 0.6}, {"celsius": 600, "log10_per_second": {"r²SCAN+rVV10": 10.6, "HSE06-D3(BJ)": 10.3, "rev-vdW-DF2": 10.8, "RPBE": 10.8}, "spread_in_decades": 0.5}, {"celsius": 800, "log10_per_second": {"r²SCAN+rVV10": 11.0, "HSE06-D3(BJ)": 10.8, "rev-vdW-DF2": 11.2, "RPBE": 11.2}, "spread_in_decades": 0.4}, {"celsius": 1000, "log10_per_second": {"r²SCAN+rVV10": 11.3, "HSE06-D3(BJ)": 11.1, "rev-vdW-DF2": 11.4, "RPBE": 11.4}, "spread_in_decades": 0.3}]}, {"of": "Backwards from the path's end over the saddle.", "rates": [{"celsius": 400, "log10_per_second": {"r²SCAN+rVV10": -2.7, "HSE06-D3(BJ)": -2.3, "rev-vdW-DF2": -1.6, "RPBE": -2.0}, "spread_in_decades": 1.1}, {"celsius": 600, "log10_per_second": {"r²SCAN+rVV10": 0.8, "HSE06-D3(BJ)": 1.2, "rev-vdW-DF2": 1.7, "RPBE": 1.4}, "spread_in_decades": 0.9}, {"celsius": 800, "log10_per_second": {"r²SCAN+rVV10": 3.1, "HSE06-D3(BJ)": 3.4, "rev-vdW-DF2": 3.8, "RPBE": 3.6}, "spread_in_decades": 0.7}, {"celsius": 1000, "log10_per_second": {"r²SCAN+rVV10": 4.7, "HSE06-D3(BJ)": 4.9, "rev-vdW-DF2": 5.3, "RPBE": 5.1}, "spread_in_decades": 0.6}]}]}, "notes": ["HSE06-D3(BJ)'s values are less sure, since the program warned of the surface before the step, the saddle, the path's end and the adsorbed complex (dispersion reference change)."], "states": {"about": "All of these are r²SCAN+rVV10's, unless a key names another method. An atom's number is its place in the cell, and a bonded neighbour is any atom within about 1.3 times the sum of the covalent radii, which at a saddle can be a mere contact. Energies count from the surface before the step, with any arriving gas far away. An imaginary wavenumber is from DFT's curvature along a direction that the optimiser's model gave, so its size is a lower limit. Stiff vibrations are the harmonic ones above 1300 cm⁻¹, of the atoms around the reacting bonds alone. Bader's charges are left out where their basins were doubtful, and on a slab with covalent bonds between like atoms, where their signs can mislead. Löwdin's are on another scale, and are too positive by the electrons that their orbitals miss, as their mean shows. A slab's gap and edges are those of the whole thin slab at its k-points, surface states and underside included, so they aren't the material's own. Those points omit Γ, so they can overstate even the slab's gap, and serve only to compare states. Where a molecule has no bound empty level, its LUMO is a state of its box. The dipole is the whole cell's, and is positive where its positive end is on top.", "in_order": [{"state": "the surface before the step", "is": "a minimum", "bonded_neighbours_Å": {"Si3": "Si4 2.31, Si27 2.44, Si31 2.46", "Si4": "Si3 2.31, Si28 2.35, Si32 2.42, Si59 2.86"}, "loewdin_charges_e": {"Si3": -0.09, "Si4": 0.18, "mean of all atoms": 0.04}, "gap_eV": {"r²SCAN+rVV10": 0.39, "HSE06-D3(BJ)": 0.66}, "band_edges_from_the_vacuum_eV": {"r²SCAN+rVV10": {"highest_filled": -5.05, "lowest_empty": -4.66}, "HSE06-D3(BJ)": {"highest_filled": -5.15, "lowest_empty": -4.49}}, "dipole_e_Å": -0.39}, {"state": "the arriving gas", "is": "a molecule of H₂O", "lengths_Å": {"O269–H270": 0.96}, "stiff_vibrations_per_cm": [1642, 3812, 3915], "bonded_neighbours_Å": {"O269": "H270 0.96, H271 0.96", "H270": "O269 0.96"}, "loewdin_charges_e": {"O269": -0.73, "H270": 0.43, "mean of all atoms": 0.04}, "homo_lumo_gap_eV": {"r²SCAN+rVV10": 7.22, "HSE06-D3(BJ)": 7.97}}, {"state": "the adsorbed complex", "is": "a minimum off the path, the lowest that was found with the gas whole, which may lie at another site", "energy_eV": -0.95, "lengths_Å": {"O269–H270": 1.0, "O269–Si23": 1.93, "H270–Si23": 2.42}, "stiff_vibrations_per_cm": [1588, 3003, 3741], "bonded_neighbours_Å": {"Si23": "O269 1.93, Si55 2.38, Si54 2.39, Si27 2.50", "O269": "H271 0.97, H270 1.00, Si23 1.93", "H270": "O269 1.00"}, "loewdin_charges_e": {"Si23": 0.4, "O269": -0.57, "H270": 0.4, "mean of all atoms": 0.04}, "gap_eV": {"r²SCAN+rVV10": 0.39, "HSE06-D3(BJ)": 0.66}, "dipole_e_Å": 0.0, "other_bonds_since_the_reactants": "Si23–O269 formed"}, {"state": "the path's start", "is": "a minimum", "energy_eV": -0.73, "lengths_Å": {"O269–Si4": 1.98, "H270–Si3": 2.79, "O269–H270": 0.98}}, {"state": "the saddle", "is": "a saddle", "energy_eV": -0.46, "lengths_Å": {"O269–Si4": 1.83, "H270–Si3": 1.91, "O269–H270": 1.22}, "angles_deg": {"H270–O269–Si4": 86, "O269–H270–Si3": 131}, "imaginary_wavenumber_per_cm": 1243, "stiff_vibrations_per_cm": [1366, 3713], "bonded_neighbours_Å": {"Si3": "Si4 2.38, Si27 2.43, Si31 2.45", "Si4": "O269 1.83, Si3 2.38, Si28 2.40, Si32 2.43", "O269": "H271 0.97, H270 1.22, Si4 1.83", "H270": "O269 1.22"}, "loewdin_charges_e": {"Si3": -0.18, "Si4": 0.46, "O269": -0.62, "H270": 0.26, "mean of all atoms": 0.04}, "gap_eV": {"r²SCAN+rVV10": 0.41, "HSE06-D3(BJ)": 0.68}, "dipole_e_Å": -0.09}, {"state": "the path's end", "is": "a minimum", "energy_eV": -2.6, "lengths_Å": {"O269–Si4": 1.65, "H270–Si3": 1.49, "O269–H270": 3.38}, "stiff_vibrations_per_cm": [2165, 3839], "bonded_neighbours_Å": {"Si3": "H270 1.49, Si27 2.42, Si4 2.42, Si31 2.46", "Si4": "O269 1.65, Si3 2.42, Si28 2.43, Si32 2.47", "O269": "H271 0.96, Si4 1.65", "H270": "Si3 1.49"}, "loewdin_charges_e": {"Si3": 0.15, "Si4": 0.64, "O269": -0.74, "H270": -0.03, "mean of all atoms": 0.04}, "gap_eV": {"r²SCAN+rVV10": 0.39, "HSE06-D3(BJ)": 0.67}, "dipole_e_Å": -0.31}]}, "structures": {"about": "Positions in Å of the reacting groups and the atoms that hold them, with the vacuum along +z. The slab is periodic in its plane, so two bonded atoms may be printed a cell apart. The minima and saddles are r²SCAN+rVV10's.", "the path's start": "Si3 8.33 15.00 15.12; Si4 10.66 15.05 14.64; Si27 7.74 13.19 13.57; Si28 11.46 13.03 13.62; Si31 7.79 17.03 13.83; Si32 11.40 17.21 13.76; O269 11.22 15.25 16.54; H270 10.37 15.22 17.02; H271 11.60 16.14 16.69", "the saddle": "Si3 8.34 15.01 15.00; Si4 10.71 14.99 14.70; Si27 7.73 13.16 13.55; Si28 11.47 13.00 13.61; Si31 7.79 17.09 13.83; Si32 11.44 17.13 13.80; O269 10.76 15.05 16.53; H270 9.54 15.08 16.48; H271 11.14 15.85 16.93", "the path's end": "Si3 8.39 15.02 14.93; Si4 10.81 14.96 14.95; Si27 7.74 13.15 13.54; Si28 11.45 13.05 13.60; Si31 7.80 17.13 13.82; Si32 11.43 17.06 13.82; O269 11.26 14.98 16.54; H270 7.89 15.01 16.34; H271 12.19 14.87 16.74"}, "notes_on_the_results": {"doubts": ["Each slab's structure was made without spin, and wasn't made again where a single point found a lower state, to keep the steps buckled. "]}, "run_times": ["relaxations with the learned potential PET-MAD and D3(BJ) (268 atoms): 100 s on 8 vCPUs (AMD EPYC).", "r²SCAN+rVV10 relaxation in our DFT code, with the learned potential PET-MAD choosing the steps, 5 runs (268 to 271 atoms): 184 to 1,164 s each on 16 vCPUs (AMD EPYC, Intel Xeon).", "a run of our DFT code that needed more memory, 10 runs (268 to 271 atoms): 148 to 470 s each on 16 vCPUs (AMD EPYC, Intel Xeon).", "r²SCAN+rVV10 single point in our DFT code, with a search for lower electronic states, 8 runs (268 to 271 atoms): 378 to 1,805 s each on 32 vCPUs (AMD EPYC, AMD EPYC 9755, Intel Xeon).", "search for the step's paths with the learned potential PET-MAD and D3(BJ), 2 runs (271 to 297 atoms): 3,459 to 4,577 s each on 16 vCPUs (Intel Xeon).", "r²SCAN+rVV10 relaxation of a molecule in our DFT code, with the learned potential PET-MAD choosing the steps (3 atoms): 17 s on 8 vCPUs (AMD EPYC).", "r²SCAN+rVV10 single point of a molecule in our DFT code, with a search for lower electronic states (3 atoms): 13 s on 8 vCPUs (AMD EPYC).", "r²SCAN+rVV10 search for saddles and their ends in our DFT code, with the learned potential PET-MAD choosing the steps (271 atoms): 1,994 s on 16 vCPUs (AMD EPYC).", "rev-vdW-DF2 single point of a molecule in our DFT code, with a search for lower electronic states (3 atoms): 9 s on 8 vCPUs (AMD EPYC).", "RPBE single point of a molecule in our DFT code, with a search for lower electronic states (3 atoms): 5 s on 8 vCPUs (AMD EPYC).", "HSE06-D3(BJ) single point of a molecule in our DFT code, with a search for lower electronic states (3 atoms): 10 s on 8 vCPUs (AMD EPYC).", "rev-vdW-DF2 single point in our DFT code, with a search for lower electronic states (268 atoms): 163 s on 32 vCPUs (Intel Xeon).", "RPBE single point in our DFT code, with a search for lower electronic states (268 atoms): 821 s on 16 vCPUs (Intel Xeon).", "HSE06-D3(BJ) single point in our DFT code, with a search for lower electronic states (268 atoms): 58 s on one H100.", "rev-vdW-DF2 single points on 3 structures in our DFT code, with a search for lower electronic states (271 atoms): 739 s on 32 vCPUs (AMD EPYC).", "RPBE single points on 3 structures in our DFT code, with a search for lower electronic states (271 atoms): 1,699 s on 16 vCPUs (Intel Xeon).", "HSE06-D3(BJ) single points on 3 structures in our DFT code, with a search for lower electronic states (271 atoms): 208 s on one H100.", "r²SCAN+rVV10 force constants by finite differences in our DFT code, 4 runs (268 to 271 atoms): 1,668 to 2,162 s each on 16 vCPUs (AMD EPYC).", "r²SCAN+rVV10 force constants by finite differences in our DFT code (3 atoms): 33 s on 8 vCPUs (AMD EPYC)."]}